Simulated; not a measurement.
{"formula": "La3YIr2", "space_group": "C2/m", "property": "magnetic ground state among collinear orders", "method": {"name": "r²SCAN", "program": "dft", "known_error": "On metals with no moment on V to Ni or in an f shell in our tests, it told rightly whether a magnet has a net moment or is an antiferromagnet in 4 of 7, gave moments to 7 of 18 that have no magnetic order, and made weak magnets' moments several times too large. Its competing phases and elements may have used any of our builds. Put on one zero, their energies agreed within 0.13 meV per atom in nine of ten, but about one magnetic run in fifty ended in another state."}, "notes": ["The moments are spins alone, and a site's is that within a sphere whose radius is about 0.4 of its atom's shortest bond.", "A label such as La1 counts that element's sites, in the structure's order.", "The values with spin–orbit coupling rest on a further run, with no atom moved and the spins started along c. All the others leave it out.", "The polarisation is averaged over about 0.1 eV."], "caution": "Some of these results are doubtful; see the notes after them.", "values": {"magnetic_order": "ferromagnetic", "kind_of_order_is_decided_in_this_method": true, "net_moment_μB_per_formula_unit": 0.28, "magnetisation_T": 0.017, "site_moments_μB": {"La1": 0.03}, "spin_polarisation_at_fermi_level_percent": 2, "with_spin_orbit": {"net_spin_moment_μB_per_formula_unit": 0.26}, "without_it_on_the_same_k_points": {"net_spin_moment_μB_per_formula_unit": 0.27}, "list_of_orders": [{"order": "parallel spins", "energy_meV_per_magnetic_atom": 0}, {"order": "no moments", "energy_meV_per_magnetic_atom": 5.6}]}, "structure": {"cell": {"a": 17.097, "b": 4.357, "c": 11.545, "beta": 119.02}, "sites": [["La", "4i", 0.048, 0, 0.2325], ["La", "4i", 0.2117, 0, 0.5945], ["La", "4i", 0.3296, 0, 0.9737], ["Y", "4i", 0.4236, 0, 0.3361], ["Ir", "4i", 0.138, 0, 0.8384], ["Ir", "4i", 0.384, 0, 0.5719]], "relaxed_in": "r²SCAN", "starting_structure": "a calculated one from the Alexandria database"}, "ground_state": {"method": "r²SCAN", "program": "dft", "energy_above_hull_meV_per_atom": 21}, "notes_on_the_results": {"notes": ["By their coarse meshes of k-points, the list's energies can be several meV off.", "DFT often gives a metal weak moments that the real one lacks, so this one's may not be real.", "This is the lowest state found from eight collinear starts. The list's distances and energies, per magnetic atom, are from rougher runs with fewer k-points, on the structure relaxed from parallel spins. With the full k-points, and relaxed only where that promised a gain, the best other state lies 4.4 meV per magnetic atom higher. Most of the moment lies outside the spheres of the atoms that count as magnetic, so these energies aren't couplings between those atoms' spins. The atoms that count as magnetic here are 2/3 of the La."]}}